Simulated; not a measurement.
{"formula": "Eu2CuGe4O12", "space_group": "P-1", "property": "orbital make-up of the electronic states", "method": {"name": "r²SCAN+U (U = 3 eV on Cu), with Löwdin's projections of the states", "program": "our DFT code", "known_error": "In our tests on eleven compounds of Cr to Ni, VASP's U, which acts on other orbitals than our DFT code's, gave the d states 1 to 9 points more of the valence edge, in one made the lowest empty state another band's, and moved the d states' centre up by up to 0.4 eV and the anion's p down by up to 0.6 in the five where those were compared, while another choice of orbitals often changes a share by 10 to 60% of itself."}, "notes": ["Our DFT code projects the states on free atoms' orbitals, made orthogonal by Löwdin's method, and our own script averages over energy, so counts and shares are approximate.", "A shell's centre is the mean energy of the middle 80% of its filled states, over all its element's atoms, and its marks are the means around their 10% and 90% points. Its count includes its share of the bonds, so a formally empty shell has one too.", "What a shell has below the lowest energy that is counted, as in the 2s bands of N, O and F, is left out, so its count can be short.", "Energies are from the valence-band top, and states are counted down to −12 eV, or −17 for Ge 4s. A shell may have gaps between its marks, so its centre is a mean and needn't be a level. Weight in a distant band can pull a mark far out, and the centre too.", "The U lowers the filled states of the shell that it acts on and raises the empty ones, so these figures depend on its size.", "The shares of the highest filled and the lowest empty state are means over any states that are degenerate with them. Those within 0.3 eV can differ, since a flatter band nearby can outweigh that state.", "The rest of the states lies in shells that aren't named, such as most elements' outer s, or in no orbital, as between the atoms. Most metals' empty p shells aren't projected on, so their neighbours' counts and shares take in part of that weight.", "The d shell of Eu is wide enough to take in part of the neighbours' states, so its weight in the filled states can be too high.", "These states are calculated without spin–orbit coupling, which would split Eu 4f.", "The remaining notes are on the crystal's structure and ground state.", "r²SCAN puts Eu's filled 4f levels too high, which narrows the gap of a compound of divalent Eu or closes it, and its volume can be 5% too small. It also binds trivalent Eu too weakly, by about 0.6 eV for each Eu atom beyond its usual error, in our test against measurement.", "Beside the open 4f shell of trivalent Ce, Eu or Yb, the gap in r²SCAN+U usually opens at the 4f levels, and was 4 to 8 times too narrow in our tests on five oxides.", "r²SCAN+U can choose the wrong magnetic order, or give one to a crystal that really has none."], "caution": "The crystal's structure or ground state is in some doubt; see the notes after the results.", "structure": {"cell": {"a": 4.889, "b": 7.329, "c": 8.123, "alpha": 66.18, "beta": 86.34, "gamma": 76.67}, "sites": [["Eu", "2i", 0.0445, 0.7712, 0.4482], ["Cu", "1a", 0, 0, 0], ["Ge", "2i", 0.4186, 0.3851, 0.7995], ["Ge", "2i", 0.4547, 0.1747, 0.2161], ["O", "2i", 0.2175, 0.4219, 0.6162], ["O", "2i", 0.2281, 0.0691, 0.3826], ["O", "2i", 0.2534, 0.7751, 0.1867], ["O", "2i", 0.2495, 0.9985, 0.8026], ["O", "2i", 0.259, 0.3066, 0.0093], ["O", "2i", 0.4292, 0.6493, 0.7208]], "relaxed_in": "r²SCAN+U (U = 3 eV on Cu)", "starting_structure": "a calculated one from the Alexandria database"}, "values": {"filled_shells": {"Eu 5d": {"electrons_per_atom": 1.1, "centre_eV": -2.96, "lower_mark_eV": -5.4, "upper_mark_eV": -1.4}, "Eu 4f": {"electrons_per_atom": 6.2, "centre_eV": -0.95, "lower_mark_eV": -1.9, "upper_mark_eV": -0.3}, "Cu 3d": {"electrons_per_atom": 9.2, "centre_eV": -3.24, "lower_mark_eV": -5.3, "upper_mark_eV": -1.3}, "Ge 4s": {"electrons_per_atom": 0.5, "centre_eV": -7.61, "lower_mark_eV": -9.3, "upper_mark_eV": -4.7}, "Ge 4p": {"electrons_per_atom": 1.0, "centre_eV": -4.41, "lower_mark_eV": -6.4, "upper_mark_eV": -2.4}, "O 2p": {"electrons_per_atom": 5.0, "centre_eV": -2.65, "lower_mark_eV": -5.9, "upper_mark_eV": -0.9}}, "shares_within_0.3_eV_of_the_valence_band_top_percent": {"Eu 4f": 59, "O 2p": 35, "Cu 3d": 3, "Eu 5d": 1, "the rest": 2}, "shares_within_0.3_eV_of_the_conduction_band_bottom_percent": {"Eu 4f": 87, "O 2p": 10, "the rest": 1}, "shares_of_the_highest_filled_state_percent": {"O 2p": 48, "Eu 4f": 43, "Cu 3d": 6, "Ge 4p": 1, "the rest": 2}, "shares_of_the_lowest_empty_state_percent": {"Eu 4f": 91, "O 2p": 7, "the rest": 2}, "other_spins_edge_below_the_valence_band_top_eV": 0.45, "other_spins_edge_above_the_conduction_band_bottom_eV": 1.88, "top_and_bottom_have_opposite_spins": false}, "ground_state": {"method": "r²SCAN+U", "program": "our DFT code", "energy_above_hull_meV_per_atom": 29, "magnetic_order": "ferromagnetic", "kind_of_order_is_decided_in_this_method": false}, "notes_on_the_results": {"notes": ["The remaining notes are on the crystal's structure and ground state.", "Its Eu has a moment of about 6 μB, which marks it as trivalent, or nearly so. The real trivalent ion has no moment in its ground state, since its orbital moment, which is left out here, cancels its spin. r²SCAN+U also puts its one empty majority-spin 4f level at or just above the Fermi level, which closes any real gap or makes it far too narrow.", "The magnetic order is undecided, since the lowest states are too close to rank with confidence.", "The gap depends on the order: in r²SCAN+U and on the same k-points, another state, with opposed spins and no net moment, has a gap that is 0.14 eV wider.", "The electrons with a U may settle in several states, and this is the lowest that a search found in this cell."]}, "run_times": {"this_property": ["Our DFT code, r²SCAN+U single point with density of states (19 atoms, 120 k-points, 864-point k-mesh for the density of states, spin-polarised): 9.3 min on 16 vCPUs (Intel Xeon)."]}}